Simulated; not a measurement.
{"formula": "YScNi2Zn", "space_group": "Imm2", "property": "plasma frequency and Fermi velocity", "method": {"name": "r²SCAN", "program": "The DFT code and BoltzTraP2 26.3.1", "known_error": "In our tests on 28 metals, its plasma frequencies missed the measured ones by 13% in the median and were mostly too high, most of all in the magnets Fe and FeSn, at 1.7 and 2.6 times the measured."}, "notes": ["BoltzTraP2 interpolated the bands from 463 irreducible k-points. The sums over the Fermi surface are at 300 K, without spin–orbit coupling. The plasma frequency is Drude's, unscreened. All electrons are taken to have one mean free path λ, which isn't calculated. Correlations that make electrons heavier are left out."], "structure": {"cell": {"a": 4.153, "b": 5.235, "c": 7.81}, "sites": [["Y", "2a", 0, 0, 0], ["Sc", "2a", 0, 0, 0.4074], ["Ni", "4d", 0, 0.2699, 0.7021], ["Zn", "2b", 0, 0.5, 0.2028]], "relaxed_in": "r²SCAN", "starting_structure": "a calculated one from the Open Quantum Materials Database"}, "values": {"plasma_frequency_eV": 3.94, "rms_fermi_velocity_1e5_m_per_s": 4.26, "resistivity_times_mean_free_path_1e-16_ohm_m2": 14.2, "lowest_plasma_frequency_eV": 2.69, "highest_plasma_frequency_eV": 5.48, "resistivity_times_mean_free_path_along_best_axis_1e-16_ohm_m2": 8.26, "resistivity_times_mean_free_path_along_worst_axis_1e-16_ohm_m2": 25.8}, "ground_state": {"method": "r²SCAN", "program": "dft", "energy_above_hull_meV_per_atom": 16, "magnetic_order": "none"}, "notes_on_the_results": {"notes": ["The plasma frequency is 5.48 eV along a, 3.05 along c and 2.69 along b, with a root mean square of 3.94. On their own k-mesh, these sums have 0.56 states per eV and atom at the Fermi level.", "The resistivity times λ is 8.26 × 10⁻¹⁶ Ω m² along a, 19.7 along c and 25.8 along b, with a harmonic mean of 14.2."]}, "run_times": {"this_property": ["r²SCAN single point with band energies, 2 runs (5 atoms, 576 k-points): 17 s (bands at 152 k-points) and 37 s (bands at 320 k-points) on 4 vCPUs (AMD EPYC).", "r²SCAN single point with band energies (5 atoms, 576 k-points, bands at 463 k-points): 7 s on 16 vCPUs (AMD EPYC).", "BoltzTraP2, band interpolation and Boltzmann transport, 2 runs (5 atoms, 4 bands): 4 s (152 irreducible k-points) and 5 s (463 irreducible k-points) on 4 vCPUs (AMD EPYC).", "Together these used 6.1 vCPU-minutes."]}}